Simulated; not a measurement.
{"formula": "LiZnSb", "space_group": "P6_3mc", "property": "refractive index and optical absorption", "method": {"name": "r²SCAN by independent particles, moved to HSE06's gap, without excitons, local fields, phonons or spin–orbit coupling", "program": "dft", "known_error": "In our tests on 54 crystals with direct gaps over 1.2 eV, it missed the refractive index measured below the gap by 3% on average, while Abbe numbers were about a quarter too high, and absorption near the edge was often only half the measured."}, "notes": ["If p, d or f levels of Sb form a band edge, spin–orbit coupling mixes them, which can brighten a weak or forbidden transition, though not one that parity forbids.", "The onsets share the error of HSE06's gap. In our tests on 150 semiconductors to which it gave 1 to 4 eV, HSE06 missed the measured gap by 0.3 eV on average, and was up to about 1 eV too narrow in ionic ones.", "The remaining notes are on the crystal's structure and ground state.", "With spin–orbit coupling a gap in r²SCAN is usually too narrow, so it needn't be nearer the real one than the gap without."], "caution": "Some of these results are doubtful; see the notes after them.", "structure": {"cell": {"a": 4.42, "c": 7.171}, "sites": [["Li", "2a", 0, 0, 0], ["Zn", "2b", "1/3", "2/3", 0.167], ["Sb", "2b", "1/3", "2/3", 0.7844]], "relaxed_in": "r²SCAN", "starting_structure": "a calculated one from the Materials Project"}, "values": {"refractive_index_at_long_wavelengths": 3.69, "electronic_permittivity": 13.6, "refractive_index_at_589_nm": 4.52, "refractive_index_at_589_nm_by_polarisation": {"across c": 4.44, "along c": 4.68}, "birefringence_at_long_wavelengths": 0.115, "birefringence_at_589_nm": 0.24, "abbe_number": null, "onset_of_direct_absorption_at_1_per_μm_eV": 1.54, "onset_above_band_gap_eV": 0.51, "onset_of_direct_absorption_at_10_per_μm_eV": 2.21, "direct_absorption_at_589_nm_per_μm": 9.1, "efficiency_of_an_ideal_solar_cell_0.5_μm_thick_by_direct_absorption_percent": 19.8}, "ground_state": {"method": "r²SCAN", "program": "dft", "energy_above_hull_meV_per_atom": 0, "magnetic_order": "none"}, "notes_on_the_results": {"notes": ["Every transition is moved up by 0.25 eV, which makes the least direct gap 1.06 eV, as in HSE06. The band gap in HSE06 is 1.03 eV, and without phonons nothing is absorbed between the two.", "The transition across r²SCAN's least direct gap, at Γ, is forbidden or nearly so: its Kane energy 2|p|²/m is under 0.01 eV. The first transition at that point whose mean Kane energy is 1 eV or more lies 0.48 eV higher.", "Direct absorption that is under 1 per μm, but can still matter in a thick piece, begins at the least direct gap of 1.06 eV.", "The polarisations' onsets lie close together: their spread, from where one reaches 1 per μm to where all do, is 0.05 eV.", "Up to 8 eV, the mean ε₂, smoothed, has peaks of 32 at 3.2 eV and 25 at 4.1 eV.", "Light of 589 nm lies above the direct gap, so the index there is the real part of a complex one, which we haven't tested and which can change fast with the wavelength. The mean index rises by 0.7295 from 656 to 486 nm, for an Abbe number of 4.8, which doesn't count, since the crystal absorbs at or near those wavelengths.", "Sunlight (AM1.5G) offers 46.7 mA/cm² above the band gap of 1.03 eV, of which a film 500 nm thick on a mirror, with no reflection at its front, absorbs 29.6. With only the radiative loss of a perfect absorber with that gap, a film's efficiency would be 19.8%.", "Spin–orbit coupling, which is left out, narrows the least direct gap by 0.19 eV, and may move the onsets by as much. The absorption at 589 nm could then be much stronger.", "The remaining notes are on the crystal's structure and ground state.", "Without spin–orbit coupling, a narrow gap in r²SCAN of a compound of Sb, Te, Hg or Tl can be too wide as well as too narrow."]}, "run_times": {"this_property": ["HSE06 single point with band energies (6 atoms, 144 k-points, bands at 2 k-points): 14 s on 16 vCPUs (AMD EPYC).", "r²SCAN single point with independent-particle optics, 2 runs (6 atoms, 320 k-points): 9 s (1 k-point for the optics, 10 empty bands) and 2.5 min (24 empty bands) on 4 vCPUs (AMD EPYC).", "Together these used 14 vCPU-minutes."]}}